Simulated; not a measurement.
{"formula": "La21Cr8Sn7C12", "space_group": "R3m", "property": "relaxed structure and formation energy", "method": {"name": "r²SCAN", "program": "dft", "known_error": "On magnetic metals in our tests, it missed measured formation enthalpies by 0.08 eV per atom and volumes by 2% on average. Its competing phases and elements may have used any of our builds. Put on one zero, their energies agreed within 0.13 meV per atom in nine of ten, but about one magnetic run in fifty ended in another state."}, "notes": ["A learned potential took the relaxation's first steps, and DFT finished it. No distortion of lower symmetry was looked for, except any that an order of spins or orbitals brings, so the crystal may be unstable against one.", "The values with spin–orbit coupling rest on a further run, with no atom moved and the spins started along c. All the others leave it out.", "The hull is built from a list of measured and predicted phases of these elements, in the same method. Most of those were relaxed by a learned potential and then loosely by DFT, which in a few left the potential's cell as it was.", "In our tests the cohesive energies of 22 transition metals missed by 0.4 eV per atom on average, and a compound carries its elements' errors in proportion.", "A label such as La1 counts that element's sites, in the structure's order.", "r²SCAN puts the magnetic metals Cr, Fe and Co too low in energy beside many of their compounds, so one that has been made can seem unstable, most of all where that element is among its competing phases. In our tests, the formation energies of CoSb, Co₂P, Zr₂Co, HfCo₂, FeGe, FeSi and Cr₃Si lay about 0.1 to 0.2 eV per atom above measured ones, but those of Pt's alloys with Cr or Fe (CrPt₃, FePt, FePt₃ and Fe₃Pt) lay about as far below. r²SCAN puts grey tin, the reference for Sn, about 0.1 eV per atom too far below white tin, the metal (against the real difference in Mehl et al., arXiv:2010.07168). So a metal's formation energy can be about 0.1 eV too high for each Sn atom, as our fit to measured intermetallics also finds, with a wide scatter. That changes its energy above the hull only where elemental Sn is a competing phase.", "r²SCAN can give a metal moments that are too large, or that the real one lacks, and can choose the wrong order."], "caution": "Some of these results are doubtful; see the notes after them.", "structure": {"cell": {"a": 11.781, "c": 28.923}, "sites": [["La", "3a", 0, 0, 0], ["La", "3a", 0, 0, 0.1331], ["La", "3a", 0, 0, 0.2669], ["La", "9b", 0.1115, 0.8885, 0.5206], ["La", "9b", 0.1553, 0.8447, 0.845], ["La", "9b", 0.1795, 0.8205, 0.0887], ["La", "9b", 0.2199, 0.7801, 0.4134], ["La", "18c", 0.0039, 0.3334, 0.9669], ["Cr", "3a", 0, 0, 0.4352], ["Cr", "3a", 0, 0, 0.8271], ["Cr", "9b", 0.0753, 0.9247, 0.3649], ["Cr", "9b", 0.2581, 0.7419, 0.5693], ["Sn", "3a", 0, 0, 0.6346], ["Sn", "9b", 0.1394, 0.8606, 0.2033], ["Sn", "9b", 0.194, 0.806, 0.7309], ["C", "9b", 0.0943, 0.9057, 0.4329], ["C", "9b", 0.0947, 0.9053, 0.9311], ["C", "9b", 0.2383, 0.7617, 0.5035], ["C", "9b", 0.2401, 0.7599, 0.001]], "relaxed_in": "r²SCAN", "before_relaxation": {"source": "a guess, made by putting other elements into another crystal's structure, and relaxing or resizing it with learned potentials", "space_group": "Fm-3m", "cell": {"a": 16.648}, "sites": [["La", "4a", 0, 0, 0], ["La", "32f", 0.1345, 0.1345, 0.1345], ["La", "48i", 0.5, 0.1691, 0.1691], ["Cr", "32f", 0.3074, 0.3074, 0.3074], ["Sn", "4b", 0.5, 0.5, 0.5], ["Sn", "24e", 0.2084, 0, 0], ["C", "48g", 0.1058, 0.25, 0.25]]}}, "values": {"formation_energy_eV_per_atom": -0.521, "energy_above_hull_meV_per_atom": 0, "cohesive_energy_eV_per_atom": 5.2, "band_gap_eV": 0.0, "states_at_fermi_level_per_eV_per_atom": 0.18, "unenhanced_sommerfeld_coefficient_mJ_per_K2_per_mol_of_atoms": 0.43, "density_g_per_cm3": 6.17, "volume_Å3_per_atom": 24.14, "magnetic_order": "ferrimagnetic", "kind_of_order_is_decided_in_this_method": true, "net_moment_μB_per_formula_unit": 1.16, "formation_energy_with_spin_orbit_eV_per_atom": -0.523, "band_gap_with_spin_orbit_eV": 0.0, "states_at_fermi_level_with_spin_orbit_per_eV_per_atom": 0.19, "dimensions_of_bonding": 3, "is_polar": true, "nearest_neighbours_Å": {"Cr–C": 1.92, "La–C": 2.56, "La–Sn": 3.39}, "neighbours": {"La1, La5 and La6": "3 C at 2.76 to 2.82 Å, 3 Cr at 3.16 to 3.21 Å, 3 Sn at 3.39 to 3.41 Å and 7 La at 3.85 to 4.03 Å", "La2": "6 Sn (3 at 3.47 and 3 at 3.49 Å) and 8 La at 3.85 to 3.88 Å", "La3": "3 C at 2.73 Å, 3 Cr at 3.23 Å, 3 Sn at 3.39 Å and 7 La (1 at 3.87 and 6 at 4.02 Å)", "La4, La7 and La8": "2 C at 2.56 to 2.64 Å (86 to 87° apart), 2 Cr at 3.27 to 3.36 Å, 3 Sn (2 at 3.47 to 3.48 and 1 at 3.97 to 4.00 Å) and 9 La at 3.81 to 4.03 Å", "Cr1 and Cr4": "3 C at 1.92 to 1.95 Å, 3 Cr at 2.55 to 2.67 Å and 6 La at 3.16 to 3.36 Å", "Cr2 and Cr3": "3 C at 1.96 to 2.00 Å, 3 Cr at 2.55 to 2.67 Å and 6 La at 3.18 to 3.28 Å", "Sn1": "12 La (6 at 3.97, 3 at 3.98 and 3 at 4.00 Å) [cuboctahedron]", "Sn2 and Sn3": "9 La at 3.39 to 3.49 Å", "C1, C2, C3 and C4": "2 Cr at 1.92 to 2.00 Å (81 to 86° apart) and 4 La at 2.56 to 2.82 Å [CCr₂La₄ octahedron, angles 81 to 97°]"}, "lowest_mixture_of_other_formulas": [{"formula": "La3SnC", "space_group": "Pm-3m", "share_of_atoms": 0.506, "formation_energy_eV_per_atom": -0.616, "structure_is_from": "the Materials Project"}, {"formula": "La3Cr2C6", "space_group": "P6_3/m", "share_of_atoms": 0.273, "formation_energy_eV_per_atom": -0.283, "structure_is_by_analogy": true}, {"formula": "Cr", "share_of_atoms": 0.117}, {"formula": "La4Sn3", "space_group": "I-43d", "share_of_atoms": 0.104, "formation_energy_eV_per_atom": -0.931, "structure_is_by_analogy": true}], "energy_above_that_mixture_meV_per_atom": -35}, "notes_on_the_results": {"notes": ["The states at the Fermi level are averaged over about 0.1 eV. Its bands overlap so little that this average may be what gives it most of them, so they and the Sommerfeld coefficient are only rough.", "The crystal's relaxation began in space group Fm-3m with 48 atoms in the primitive cell, and didn't keep that symmetry.", "Through their 2 to 3 C, La1 and La3 to La8 each share edges with 0 to 1 La and 0 to 3 Cr, and corners with 4 to 9 La (La–C–La 95 to 162°) and 0 to 4 Cr. Through its 3 C, each Cr shares edges with 3 La, and corners with 6 La and 3 Cr (Cr–C–Cr 81 to 86°). That count leaves out Sn.", "The formation energy is relative to double hcp La, antiferromagnetic bcc Cr, grey Sn and graphite.", "Another structure of this formula, one built by analogy with a form of La₂₁Mn₈Sn₇C₁₂, in space group Fm-3m, lies 7 meV per atom above the crystal.", "It has no gap, as the valence and conduction bands overlap, by at least 0.09 eV.", "With spin–orbit coupling it has no gap, as the valence and conduction bands, of both spins together, overlap by at least 0.09 eV. Without it there is none, as they overlap by at least 0.09 eV. The two overlaps come from different k-points, so a change in them needn't all be the coupling's."]}, "run_times": {"relaxation_and_ground_state": ["The learned potential PET-OMat, first guess at the structure, which DFT may not use (48 atoms): 8 s on 4 vCPUs (AMD EPYC).", "r²SCAN single point (48 atoms, 2×2×2 k-mesh, spin-polarised): 83 s on 4 vCPUs (Intel Xeon).", "r²SCAN single point, 35 runs: from 23 s (48 atoms, 4×4×4 k-mesh, light settings) to 4.9 min (48 atoms, 4×4×4 k-mesh, spin-polarised, light settings) on 16 vCPUs, summing to 76 min.", "r²SCAN relaxation, 22 runs: from 70 s (48 atoms, 4×4×4 k-mesh, 7 steps) to 35 min (48 atoms, 108 k-points, spin-polarised, 30 steps) on 16 vCPUs, summing to 2.9 h.", "r²SCAN single point with band energies, 4 runs (48 atoms, 108 k-points, spin-polarised): from 3.5 min (bands at 21 k-points) to 5.4 min (bands at 28 k-points) on 16 vCPUs (Intel Xeon), summing to 19 min.", "r²SCAN single point with density of states (48 atoms, 16 k-points, 128-point k-mesh for the density of states, spin-polarised): 2.9 min on 16 vCPUs (Intel Xeon).", "r²SCAN+SOC single point with density of states (48 atoms, 16 k-points, 128-point k-mesh for the density of states): 11 min on 16 vCPUs (Intel Xeon).", "r²SCAN+SOC single point with band energies (48 atoms, 16 k-points, bands at 15 k-points): 5.8 min on 16 vCPUs (Intel Xeon).", "Together these used 77 vCPU-hours."]}}